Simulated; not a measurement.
{"formula": "Na2Mo3Te3O16", "space_group": "C2", "property": "effective masses", "method": {"name": "r²SCAN without spin–orbit coupling or phonons, as the bare bands' conductivity masses, averaged over each edge's carriers at 300 K", "program": "The DFT code and BoltzTraP2 26.3.1"}, "notes": ["A carrier's mass is the harmonic mean over directions.", "The distance to the next band is the least at one k-point, among the states within 0.1 eV of the edge.", "A density-of-states mass gives the effective density of states at 300 K, and can lie under the conductivity mass where a band isn't parabolic.", "Spin–orbit coupling on its heavy atoms can change the masses markedly.", "Coordinates of k are in the reciprocal axes of the conventional cell.", "The remaining notes are on the crystal's structure and ground state.", "The gap in r²SCAN is typically 20 to 30% too narrow, by our tests."], "caution": "Some of these results are doubtful; see the notes after them.", "values": {"electron_mass_mₑ": 20, "electron_masses_by_direction_mₑ": {"at 16° from the normal to the bc plane": 14, "at 16° from c": 18, "along b": 43}, "electron_density_of_states_mass_mₑ": 17, "effective_density_of_conduction_states_at_300_K_per_cm3": 1.8e+21, "conduction_bottom_at": "near k = (0.39, 0, −0.02)", "distance_to_the_next_conduction_band_eV": 0.0, "hole_mass_mₑ": 1.7, "hole_masses_by_direction_mₑ": {"at 4° from the normal to the bc plane": 0.9, "at 4° from c": 2.0, "along b": 8.7}, "hole_density_of_states_mass_mₑ": 2.2, "effective_density_of_valence_states_at_300_K_per_cm3": 8.1e+19, "valence_top_at": "zone-boundary point k = (0, 0, 0.5)", "distance_to_the_next_valence_band_eV": 0.5}, "structure": {"cell": {"a": 10.382, "b": 11.29, "c": 7.301, "beta": 127.9}, "sites": [["Na", "2a", 0, 0, 0], ["Na", "2b", 0, 0.3991, 0.5], ["Mo", "2a", 0, 0.4961, 0], ["Mo", "4c", 0.227, 0.6572, 0.4795], ["Te", "2b", 0, 0.9078, 0.5], ["Te", "4c", 0.2194, 0.7454, 1.0005], ["O", "4c", 0.0274, 0.6504, 0.8388], ["O", "4c", 0.0529, 0.4028, 0.8673], ["O", "4c", 0.0629, 0.1595, 0.3244], ["O", "4c", 0.0977, 0.8863, 0.8427], ["O", "4c", 0.1622, 0.794, 0.5693], ["O", "4c", 0.1871, 0.5541, 0.6126], ["O", "4c", 0.2153, 0.5432, 0.2643], ["O", "4c", 0.2416, 0.7848, 0.2656]], "relaxed_in": "r²SCAN", "starting_structure": "a measured one from the Crystallography Open Database"}, "ground_state": {"method": "r²SCAN", "program": "dft", "energy_above_hull_meV_per_atom": 9, "magnetic_order": "none"}, "notes_on_the_results": {"on_the_method": {"known_error": "We have no test on bands as narrow as its electrons', whose masses depend strongly on the functional, and whose real carriers often hop as small polarons, while in our tests the holes' masses of nine semiconductors were 13% off HSE06's."}}, "run_times": {"this_property": ["r²SCAN single point with band energies, 5 runs (24 atoms, 32 k-points): from 15 s (bands at 48 k-points) to 77 s (bands at 291 k-points) on 16 vCPUs (AMD EPYC), summing to 4.3 min.", "r²SCAN single point with band energies (24 atoms, 32 k-points, bands at 1 k-point): 19 s on 4 vCPUs (AMD EPYC).", "BoltzTraP2, band interpolation and Boltzmann transport (24 atoms, 6 bands, 510 irreducible k-points): 7 s on 4 vCPUs (AMD EPYC).", "Together these used 70 vCPU-minutes."]}}